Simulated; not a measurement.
{"material": "amorphous Bi₅₂Ta₄₈ oxide", "family": "optical oxide films and glasses", "design": {"base": "Bi", "second": "Ta", "second_percent": 48, "third": null, "third_percent": 0, "fourth": null, "fourth_percent": 0}, "nominal_atomic_percent": {"Bi": 17.45, "O": 66.44, "Ta": 16.11}, "method": "One cell of this glass, which learned potentials quenched from the melt and DFT then relaxed. One cell's values scatter about the glass's. Springs kept the hot anions from pairing. So fast a quench leaves more disorder than a real glass has, and the composition may really crystallise or unmix. VASP then calculated the cells in r²SCAN+rVV10 at one k-point, without spin. A cell counts as relaxed if no force is over 0.15 eV/Å. A learned potential proposes how the ions follow a strain or a field, and directions in which it slides are pinned. That can leave one cell's modulus a fifth too high. The moduli are Voigt's averages, an upper bound. Neighbours are counted within 1.32 times the cation's usual distance to its three nearest anions, and their means are over the cations. The mean bond length averages each kind of bond's median. The formation energy is from the elements' crystals and molecules, whose runs had their own cutoff and k-meshes, with no correction. The electrons' responses are plain r²SCAN's. ε∞ and the Born charges are from our DFT code, by perturbation theory on a 3×3×3 mesh, and the ions' part of κ from its r²SCAN+rVV10 forces at one k-point. For the charges and the ions' part, our DFT code first relaxed each cell's atoms and volume again, in r²SCAN+rVV10. ε∞, the other values and any relaxed structure shown are of the cells as VASP had relaxed them. The spectrum is VASP's, of independent electrons on a 2×2×2 mesh, with the empty bands raised by HSE06's shift. Tauc's line is fitted where α is 30,000 to 200,000 per cm, and no gap is given where it ends well below the cells' lowest transitions. The index is at 633 nm, from our DFT code's ε∞, with that spectrum's dispersion.", "check_against_measurements": {"summary": "Against measurements on dense films and bulk glasses of oxides and oxynitrides, this method's mean error, and its root-mean-square error in a change, were: density 1% low and 5% (45 cases); Young's modulus 18% low and 21% (29 cases); index 1% high and 3% (34 cases); dielectric constant κ 3% low and 37% (76 cases); Tauc gap 13% low and 23% (31 cases, and 1 with no value). Over amorphous materials of all sorts, they were 1% high and 2% for 50 bond lengths, and 1% high and 13% for 53 coordination numbers. No formation energy or thermal conductivity was compared. Those cases had ε∞, the Born charges and the forces from VASP, so the index and κ with our DFT code's haven't been compared with measurements.", "properties": {"density": {"bar": "met", "least_change_taken_as_resolved": "12%"}, "Young's modulus": {"bar": "missed, with an error in a change of 21% (23% among films), against a bar of 11% and 64% for predicting no change", "least_change_taken_as_resolved": "26%"}, "refractive index": {"bar": "missed, with an error in a change of 4.1% among films, against a bar of 3.5% and 19% for predicting no change", "least_change_taken_as_resolved": "7%"}, "dielectric constant κ": {"bar": "missed, with an error in a change of 37% (45% among films), against a bar of 15% and 90% for predicting no change", "least_change_taken_as_resolved": "57%"}, "Tauc gap": {"bar": "missed, with an error in a change of 23%, against a bar of 9% and 39% for predicting no change", "least_change_taken_as_resolved": "26%"}, "mean bond length": {"bar": "missed, with an error in a change of 2.7% among films, against a bar of 2% and 22% for predicting no change", "least_change_taken_as_resolved": "4%"}, "mean coordination number": {"bar": "missed, with an error in a change of 13% (15% among films), against a bar of 10% and 69% for predicting no change", "least_change_taken_as_resolved": "17%"}}}, "atoms_in_the_cell": {"Bi": 18, "O": 67, "Ta": 16}, "density_g_per_cm3": 8.396, "youngs_modulus_gpa": 68.94, "mean_coordination": 5.706, "mean_bond_length_angstrom": 2.146, "formation_energy_ev_per_atom": -2.292, "static_dielectric_constant": 28.875, "refractive_index": 2.274, "tauc_gap_ev": 3.878, "bulk_modulus_gpa": 56.61, "shear_modulus_gpa": 26.576, "electronic_dielectric_constant": 4.888, "hse06_gap_between_levels_at_gamma_ev": 4.104, "failures": [], "structure_from_the_learned_potential": {"cubic_cell_side_angstrom": 11.654, "positions_angstrom": {"Bi": [[11.335, 4.169, 10.323], [5.863, 10.575, 1.77], [8.07, 10.657, 4.657], [9.4, 1.992, 6.901], [2.2, 9.669, 0.733], [0.236, 6.452, 7.327], [8.438, 5.45, 0.444], [0.372, 9.742, 5.016], [4.136, 5.884, 7.779], [1.342, 2.813, 7.657], [8.648, 1.334, 0.715], [4.565, 1.187, 4.641], [0.38, 1.625, 3.42], [5.409, 7.198, 11.151], [1.684, 5.03, 1.667], [6.811, 4.352, 6.051], [4.804, 2.03, 0.657], [5.288, 4.755, 2.71]], "O": [[4.542, 0.658, 2.236], [8.101, 0.949, 5.521], [1.108, 2.681, 9.859], [8.615, 0.055, 10.456], [6.358, 0.526, 0.117], [7.442, 0.368, 3.077], [5.898, 10.494, 5.242], [6.582, 5.072, 11.127], [9.773, 9.602, 0.353], [6.477, 7.464, 9.281], [6.202, 9.607, 11.23], [0.592, 0.111, 4.869], [5.42, 0.035, 9.193], [4.443, 4.86, 4.67], [10.247, 2.272, 9.072], [9.231, 0.114, 8.021], [7.221, 6.638, 1.707], [4.075, 6.414, 1.882], [10.334, 7.227, 0.948], [7.855, 3.071, 2.091], [8.021, 5.907, 6.818], [9.868, 1.643, 3.314], [8.7, 4.913, 9.394], [5.459, 7.733, 3.651], [2.104, 6.872, 8.129], [2.123, 9.322, 9.531], [7.29, 8.238, 5.218], [7.527, 9.949, 8.582], [0.061, 4.564, 8.241], [6.242, 5.043, 8.48], [3.299, 3.815, 2.373], [7.898, 9.105, 2.571], [4.958, 7.704, 6.896], [0.075, 0.305, 8.1], [3.321, 3.156, 8.254], [9.159, 7.887, 8.01], [6.055, 2.583, 4.117], [9.418, 7.247, 3.453], [11.514, 7.248, 9.351], [8.875, 7.129, 10.545], [1.386, 5.604, 10.783], [2.932, 0.419, 8.198], [4.066, 9.366, 1.916], [3.084, 1.289, 11.345], [3.535, 8.88, 4.721], [2.852, 2.525, 4.933], [8.539, 3.443, 5.139], [7.712, 2.805, 7.918], [10.472, 9.851, 9.432], [8.104, 2.831, 10.983], [3.13, 7.969, 11.489], [0.873, 3.215, 0.748], [5.499, 2.607, 9.742], [10.726, 1.416, 11.427], [1.718, 8.436, 2.395], [1.83, 4.759, 6.324], [0.956, 4.181, 3.556], [1.318, 9.794, 7.01], [5.199, 1.691, 6.777], [10.096, 9.84, 6.193], [2.439, 6.359, 3.969], [7.076, 5.499, 4.169], [3.875, 6.491, 9.768], [10.641, 9.878, 3.134], [1.045, 0.568, 1.613], [0.75, 11.591, 10.386], [0.653, 8.317, 11.398]], "Ta": [[1.191, 1.466, 11.619], [4.47, 1.61, 8.419], [6.84, 10.914, 10.086], [7.541, 7.2, 3.592], [3.374, 7.785, 3.085], [10.462, 8.2, 10.858], [5.339, 8.678, 5.369], [7.139, 3.656, 9.57], [2.54, 4.405, 4.625], [10.487, 0.53, 9.649], [8.048, 2.176, 3.751], [9.335, 9.775, 7.913], [9.704, 8.713, 2.107], [1.938, 7.304, 10.098], [7.918, 6.503, 8.615], [1.569, 10.795, 8.521]]}}, "structure_relaxed_by_dft": {"cubic_cell_side_angstrom": 11.519, "positions_angstrom": {"Bi": [[11.188, 4.525, 10.225], [5.887, 10.653, 1.645], [8.095, 10.539, 4.409], [9.213, 1.82, 6.784], [2.234, 9.756, 0.847], [0.379, 6.601, 7.232], [8.17, 4.988, 0.646], [0.548, 9.436, 4.619], [4.55, 6.426, 7.884], [1.217, 2.878, 7.637], [8.441, 1.314, 0.644], [4.43, 1.13, 4.454], [0.523, 1.616, 3.405], [5.383, 7.16, 11.3], [1.466, 5.095, 1.862], [6.464, 4.135, 6.047], [4.697, 2.148, 0.442], [5.185, 4.672, 2.752]], "O": [[4.436, 0.725, 2.137], [7.818, 0.929, 5.374], [0.981, 2.891, 9.867], [8.506, 0.002, 10.353], [6.29, 0.734, 0.163], [7.413, 0.489, 2.799], [5.753, 10.634, 4.757], [6.318, 4.891, 11.091], [9.671, 9.495, 0.444], [6.245, 7.193, 9.133], [6.441, 9.541, 10.805], [1.054, 11.409, 4.586], [5.715, 11.317, 8.654], [4.392, 4.746, 4.783], [10.154, 2.093, 8.868], [8.844, 11.315, 7.971], [6.982, 6.407, 1.848], [4.027, 6.407, 1.839], [10.222, 7.051, 0.943], [7.851, 3.312, 2.103], [7.244, 6.136, 6.827], [9.786, 1.601, 3.408], [8.266, 5.101, 9.078], [5.292, 7.534, 3.862], [2.256, 6.854, 8.21], [2.138, 9.167, 9.382], [7.197, 8.4, 5.147], [7.938, 9.081, 8.253], [11.466, 4.649, 8.144], [5.61, 4.51, 8.318], [3.102, 3.88, 2.546], [7.731, 8.884, 2.466], [5.0, 8.614, 7.115], [11.242, 11.402, 7.768], [3.183, 2.755, 8.319], [9.686, 7.629, 7.457], [5.981, 2.584, 4.007], [9.256, 7.089, 3.516], [0.014, 7.051, 9.417], [8.879, 7.305, 10.168], [1.47, 5.547, 10.927], [2.925, 0.032, 7.887], [4.087, 9.288, 2.04], [2.987, 1.249, 11.089], [3.387, 8.839, 4.801], [2.594, 2.438, 4.886], [8.46, 3.401, 5.184], [7.601, 2.723, 7.852], [10.49, 9.7, 9.483], [8.09, 2.99, 10.864], [3.284, 8.116, 11.396], [0.782, 3.193, 0.94], [5.462, 2.27, 9.686], [10.662, 1.197, 11.282], [1.666, 8.582, 2.594], [1.916, 4.661, 6.46], [0.763, 4.187, 3.758], [0.467, 9.153, 7.256], [5.081, 1.699, 6.623], [9.981, 9.984, 5.7], [2.389, 6.299, 3.953], [6.943, 5.369, 4.238], [3.9, 6.314, 9.94], [10.542, 9.687, 3.076], [1.098, 0.571, 1.568], [0.841, 0.08, 9.956], [0.799, 8.288, 11.417]], "Ta": [[1.114, 1.605, 11.467], [4.426, 1.344, 8.269], [7.163, 10.452, 9.396], [7.372, 7.078, 3.67], [3.386, 7.749, 3.124], [10.449, 8.152, 10.769], [5.249, 8.908, 5.347], [6.916, 3.682, 9.386], [2.464, 4.335, 4.691], [10.311, 0.393, 9.525], [8.004, 2.241, 3.734], [9.918, 9.597, 7.515], [9.561, 8.483, 2.081], [2.07, 7.213, 10.134], [7.985, 6.896, 8.364], [1.432, 10.523, 8.409]]}}, "run_times": ["r²SCAN response to a field in our DFT code, 8 runs (101 to 102 atoms): 43 to 53 s each on one H100.", "r²SCAN+rVV10 relaxation in our DFT code, 4 runs (101 to 102 atoms): 209 to 287 s each on 8 vCPUs (AMD EPYC, Intel Xeon).", "r²SCAN+rVV10 force constants in our DFT code, along moves proposed by the learned potential PET-MAD-S 1.6, 4 runs (101 to 102 atoms): 141 to 328 s each on 8 vCPUs (AMD EPYC, Intel Xeon)."]}